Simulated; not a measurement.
{"formula": "LaCrMoO6", "space_group": "P-31c", "property": "refractive index and optical absorption", "method": {"name": "r²SCAN+U by independent particles, moved to HSE06's gap, without excitons, local fields, phonons or spin–orbit coupling", "program": "dft", "known_error": "We have no test on magnets, and in our tests on 54 other crystals with direct gaps over 1.2 eV, it missed the refractive index measured below the gap by 3% on average."}, "notes": ["In a magnet one shift for all transitions is crude, and those within an ion's own shell, which colour many such crystals, are missing. r²SCAN+U misplaces the f levels of La, so the transitions from or to them are unreliable.", "The onsets share the error of HSE06's gap. In our tests on 44 magnetic insulators of 3d metals, HSE06 missed the measured gap, mostly an edge of absorption, by 0.7 eV on average, and was usually too wide.", "The remaining notes are on the crystal's structure and ground state.", "In our tests on oxides, the gap in r²SCAN with a U missed measured ones by 0.5 eV on average, and was about as often too wide as too narrow.", "r²SCAN+U can choose the wrong magnetic order, or give one to a crystal that really has none."], "caution": "The crystal's structure or ground state is in some doubt; see the notes after the results.", "structure": {"cell": {"a": 5.152, "c": 10.308}, "sites": [["La", "2b", 0, 0, 0], ["Cr", "2c", "1/3", "2/3", 0.25], ["Mo", "2d", "2/3", "1/3", 0.25], ["O", "12i", 0.0083, 0.3792, 0.6456]], "relaxed_in": "r²SCAN+U (U = 1 eV on Cr and 2.7 eV on Mo)", "starting_structure": "a calculated one from the Open Quantum Materials Database"}, "values": {"refractive_index_at_long_wavelengths": 2.24, "electronic_permittivity": 5.03, "refractive_index_at_589_nm": 2.37, "refractive_index_at_589_nm_by_polarisation": {"across c": 2.41, "along c": 2.27}, "birefringence_at_long_wavelengths": 0.103, "birefringence_at_589_nm": 0.139, "abbe_number": 10, "onset_of_direct_absorption_at_1_per_μm_eV": 2.96, "onset_above_band_gap_eV": 0.28, "onset_of_direct_absorption_at_10_per_μm_eV": 3.04, "direct_absorption_at_589_nm_per_μm": 0, "efficiency_of_an_ideal_solar_cell_0.5_μm_thick_by_direct_absorption_percent": 4.7}, "ground_state": {"method": "r²SCAN+U", "program": "dft", "energy_above_hull_meV_per_atom": 51, "magnetic_order": "ferromagnetic", "kind_of_order_is_decided_in_this_method": false}, "notes_on_the_results": {"notes": ["Every transition is moved up by 1.12 eV, which makes the least direct gap 2.75 eV, as in HSE06. The band gap in HSE06 is 2.68 eV, and without phonons nothing is absorbed between the two.", "The transition across r²SCAN+U's least direct gap, at Γ, is forbidden or nearly so: its Kane energy 2|p|²/m is under 0.01 eV. The first transition at that point whose mean Kane energy is 1 eV or more lies 1.86 eV higher.", "The polarisations' onsets lie close together: their spread, from where one reaches 1 per μm to where all do, is 0.02 eV.", "Up to 10 eV, the mean ε₂, smoothed by 0.1 eV, has peaks of 3.4 at 3.3 eV, 7.2 at 5.2 eV and 5.2 at 7.4 eV.", "Sunlight (AM1.5G) offers 4.2 mA/cm² above the band gap of 2.68 eV, of which a film 500 nm thick on a mirror, with no reflection at its front, absorbs 2.2 by direct transitions. With only the radiative loss of a perfect absorber with that gap, a film's efficiency would be 4.7%.", "The remaining notes are on the crystal's structure and ground state.", "The magnetic order is undecided, since the lowest states are too close to rank with confidence.", "The gap depends on the order: in r²SCAN+U and on the same k-points, another state, with opposed spins and no net moment, has a gap that is 0.13 eV wider."]}, "run_times": {"this_property": ["HSE06 single point with band energies (18 atoms, 32 k-points, bands at 2 k-points, spin-polarised): 47 s on 16 vCPUs (AMD EPYC).", "r²SCAN+U single point with independent-particle optics, 2 runs (18 atoms, 196 k-points, spin-polarised): 25 s (1 k-point for the optics, 70 empty bands) and 11 min (97 empty bands, k·p interpolation between the k-points) on 16 vCPUs (AMD EPYC).", "Together these used 3.3 vCPU-hours."]}}